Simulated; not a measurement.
{"formula": "Cu2ZnSnS4", "space_group": "I-4", "property": "an insulator's quasiparticle gap, with spin–orbit coupling", "method": {"name": "G₀W₀ with spin–orbit coupling, starting from the crystal as relaxed in r²SCAN", "program": "dft", "run_in": "G₀W₀ with spin–orbit coupling", "as_run": ["G₀W₀ from r²SCAN, by the DFT code, on the structure that r²SCAN relaxed in the DFT code, with the screening's full dependence on frequency and without phonons. Each band edge is then moved as spin–orbit coupling moves it in r²SCAN."], "by_quantity": ["band gap, least direct gap: G₀W₀ from r²SCAN, plus r²SCAN's shift by spin–orbit coupling"], "in_general": "One step of many-body perturbation theory corrects the band edges, usually r²SCAN's. With elements beyond Ni, each then moves as spin–orbit coupling moves it in r²SCAN. Excitons and phonons are left out. On 23 heavy-atom crystals it missed measured gaps by 0.2 eV on average and 0.9 at worst, mostly too wide. Beyond those, CsF's was 0.8 too narrow. Those tests extrapolated the basis, where this calculation takes the DFT code's correction for it, and their errors needn't hold where compact d or f levels form a band edge. The DFT code calculates the quasiparticle levels, and r²SCAN's with and without the coupling. Our own scripts extrapolate the first in k-points, apply the DFT code's correction for the incomplete basis, interpolate them onto the crystal's denser bands, and add the coupling's effect.", "caveats": ["No parameter was fitted to measurement, but r²SCAN is G₀W₀'s usual start here because it came nearest to measured gaps in tests, which may have included this crystal."]}, "notes": ["G₀W₀ from r²SCAN, by the DFT code, on the structure that r²SCAN relaxed in the DFT code, with the screening's full dependence on frequency and without phonons. Each band edge is then moved as spin–orbit coupling moves it in r²SCAN."], "caution": "Some of these results are doubtful; see the notes after them.", "values": {"band_gap_by_G₀W₀_plus_r²SCAN's_shift_by_spin–orbit_coupling_in_eV": 1.17, "least_direct_gap_by_G₀W₀_plus_r²SCAN's_shift_by_spin–orbit_coupling_in_eV": 1.17, "excess_of_the_least_direct_gap_over_the_band_gap_by_G₀W₀_plus_r²SCAN's_shift_by_spin–orbit_coupling_in_eV": 0}, "structure": {"cell": {"a": 5.414, "c": 10.823}, "sites": [["Cu", "2a", 0, 0, 0], ["Cu", "2c", 0, 0.5, 0.25], ["Zn", "2b", 0, 0, 0.5], ["Sn", "2d", 0, 0.5, 0.75], ["S", "8g", 0.2422, 0.2642, 0.3791]], "relaxed_in": "r²SCAN", "starting_structure": "a measured one from the Crystallography Open Database"}, "notes_on_the_results": {"notes": ["Band gap in G₀W₀, with spin–orbit coupling: 1.17 eV, direct, at Γ. Without the coupling the band gap is 1.18 eV. The steps and the error that follow are of that gap.", "In r²SCAN, G₀W₀'s two edge states lie 0.48 eV apart. With bare exact exchange in place of r²SCAN's exchange and correlation they would lie 8.9 eV apart, so screening takes back 7.7 eV. The quasiparticles' weights Z are 0.69 at the top and 0.76 at the bottom.", "Convergence: 216 k-points, with the screening and the empty bands cut off at 100 eV, give an unconverged 0.78 eV between the final edge states. Extrapolating the mesh, from 75 and 216 points, changes that by +0.04 eV. The DFT code's own correction for the incomplete basis, taken from two further runs on that finer mesh, one without it and one with it and with the program's own choice of bands and screening cutoff, changes those states' separation by +0.37 eV. The numerical error is about ±0.25 eV, mostly from the basis. That error's share from the basis isn't measured for this crystal, but is taken as 40% of the correction, and at least 0.25 eV.", "The compact d levels of Cu and Zn converge very slowly with the basis in GW, so where they form a band edge, the gap rests on the DFT code's correction for that basis, and may be off by a few tenths of an eV. But its accuracy isn't established for Zn, where the error may be larger."], "on_the_method": {"caveats": ["The compact d levels of Cu and Zn converge very slowly with the basis in GW, so where they form a band edge, the gap rests on the DFT code's correction for that basis, and may be off by a few tenths of an eV. But its accuracy isn't established for Zn, where the error may be larger.", "The numerical error is about ±0.25 eV, mostly from the basis. That error's share from the basis isn't measured for this crystal, but is taken as 40% of the correction, and at least 0.25 eV."], "uncertainty_of_the_calculation": {"band gap": "0.25 eV"}}}, "run_times": {"this_calculation": ["G₀W₀@r²SCAN quasiparticle energies with their ground state (8 atoms, 32 k-points, 404 bands, 100 eV screening cutoff): 52 s on 4 vCPUs (AMD EPYC).", "G₀W₀@r²SCAN quasiparticle energies with their ground state (8 atoms, 75 k-points, 404 bands, 100 eV screening cutoff): 19 s on 16 vCPUs (AMD EPYC).", "G₀W₀@r²SCAN quasiparticle energies with their ground state (8 atoms, 6×6×6 k-mesh, 404 bands, 100 eV screening cutoff): 62 s on 60 vCPUs (Intel Xeon).", "r²SCAN single point with band energies, 2 runs (8 atoms, 128 k-points): 7 s (bands at 12 k-points) and 17 s (bands at 31 k-points) on 4 vCPUs (AMD EPYC).", "G₀W₀@r²SCAN quasiparticle energies without the basis correction, with their ground state (8 atoms, 6×6×6 k-mesh, 404 bands, 100 eV screening cutoff): 4.8 min on 16 vCPUs (Intel Xeon).", "G₀W₀@r²SCAN quasiparticle energies with the basis correction, with their ground state (8 atoms, 6×6×6 k-mesh, 255 bands, 100 eV screening cutoff): 4.6 min on 16 vCPUs (Intel Xeon).", "r²SCAN+SOC single point with band energies (8 atoms, 5×5×5 k-mesh, with a search for the band edges over many further k-points): 13 s on 16 vCPUs (Intel Xeon).", "Together these used 3.8 vCPU-hours."]}}